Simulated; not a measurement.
{"formula": "RbK2MgCl5", "space_group": "Immm", "property": "spin–orbit splittings at the band edges", "method": {"name": "r²SCAN with spin–orbit coupling", "program": "dft", "known_error": "In our tests on 11 semiconductors with no atom heavier than tellurium, r²SCAN's split-off energies were typically 5% under the measured ones (in Carrier and Wei, arXiv:cond-mat/0403409), while its gaps are usually too narrow, and its spin splittings have had only one test against measurement (Sakano et al., arXiv:1205.3005)."}, "notes": ["The bands, and so the gap, were made self-consistent with spin–orbit coupling, with no atom moved.", "The crystal has an inversion, which with time reversal keeps every level twofold, so no band's spins are split.", "Coordinates of k are in the reciprocal axes of the conventional cell.", "The remaining notes are on the crystal's structure and ground state.", "The gap of a halide in r²SCAN+rVV10 is typically 25 to 35% too narrow, by our tests."], "structure": {"cell": {"a": 4.833, "b": 7.239, "c": 14.57}, "sites": [["Rb", "2a", 0, 0, 0], ["K", "4j", 0.5, 0, 0.2913], ["Mg", "2c", 0.5, 0.5, 0], ["Cl", "2d", 0.5, 0, 0.5], ["Cl", "8l", 0, 0.2428, 0.3758]], "relaxed_in": "r²SCAN+rVV10", "starting_structure": "a calculated one from the Alexandria database"}, "values": {"r²SCAN_gap_without_the_coupling_eV": 5.47, "r²SCAN_gap_with_the_coupling_eV": 5.47, "valence_top_at": "near k = (0.07, 0, 0.97)", "conduction_bottom_at": "Γ", "valence_spin_splitting_meV": 0, "valence_spin_splitting_coefficient_α_eV_Å": 0, "conduction_spin_splitting_meV": 0, "conduction_spin_splitting_coefficient_α_eV_Å": 0}, "ground_state": {"method": "r²SCAN+rVV10", "program": "dft", "energy_above_hull_meV_per_atom": 16, "magnetic_order": "none"}, "notes_on_the_results": {"notes": ["Without the coupling, neither edge is a threefold level that lies clear of the other bands, so no split-off energy is given."]}, "run_times": {"this_property": ["r²SCAN single point, 2 runs (9 atoms): 4 s (48 k-points) and 8 s (144 k-points) on 4 vCPUs (AMD EPYC).", "r²SCAN single point with band energies, 2 runs (9 atoms, 48 k-points): 7 s (bands at 13 k-points) and 8 s (bands at 42 k-points) on 4 vCPUs (AMD EPYC).", "r²SCAN+SOC single point with band energies (9 atoms, 48 k-points, with a search for the band edges over many further k-points): 11 s on 16 vCPUs (Intel Xeon).", "Together these used 4.7 vCPU-minutes."]}}